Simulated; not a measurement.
{"material": "ScRhSi2", "space_group": "Pnma (62)", "method": "Plane-wave PAW DFT in our DFT code, on a perfect, fully ordered crystal, which may really be disordered, or stable only at another pressure or temperature. The main method, r²SCAN, relaxed it at 0 K within its space group, and searched its primitive cell for a lower electronic or magnetic state. Its Fermi surface is in r²SCAN, PBEsol, LAK (the meta-GGA of Lebeda, Aschebrock and Kümmel), HSE06 and r²SCAN with spin–orbit coupling, all from that structure and any moments, with no further search. Spin–orbit coupling is left out unless it's named. The interpolated bands were cut into sheets at a row of energies, for a thermal mean at 295 K, and Chambers's formula was summed over the electrons' semiclassical orbits on them, without magnetic breakdown. Except in any section on phonons, the scattering isn't calculated. Every state is assumed to have either the same mean free path λ or the same relaxation time, whose size then cancels from the weak-field Hall coefficient. In HSE06 and r²SCAN with spin–orbit coupling the sheets are the program's coarser ones, since the run with the usual ones failed. The Hall tensors for assumed scattering in HSE06 and r²SCAN with spin–orbit coupling, at 295 K, and any bands' parts of them, come instead from further runs, in which our own code summed the weak-field limit of Chambers's formula over the sheets' triangles, with no orbits. Those sheets were cut at the usual accuracy.", "definitions": "The Hall tensor R is that of E = (R B) × J, and is negative for electrons. Its mean is a third of its trace. The Hall density is 1/|eR|, from that mean, and counts the carriers only for a single round pocket. ρλ is the resistivity times an equal path, and its mean is that of the mean conductivity. The Hall mobility is the size of the mean R over the mean resistivity, so in an anisotropic metal it mixes directions. It's left out where the anisotropy is extreme, or puts it above the mobility for every choice of axes. The ballistic conductance is per area of the named plane. x lies along a, y in the plane of a and b, and z at right angles to both.", "tests": "Our tests, as shares of a Hall tensor's largest component (or of 0.5e-10 m³/C, if that is more), for assumed scattering: in the main method, finer meshes and sheets moved about 4,000 metals' tensors at 0 K by a median 0.3%, about one in 100 by over 10%, and the worst by 56%. Our own sum over the triangles stands in for the orbits where the usual sheets failed, where ρλ differs over tenfold between directions, or where the tensors at 0 and 295 K lie very far apart. In PBEsol, VASP with BoltzTraP2 repeated 131 cells of up to 8 atoms within a median 2.5% for equal paths and 5% for equal times, though a tenth were over about 20% off, and the worst 73%. The finer settings moved the mean transverse magnetoresistance at 100 T nm by a median 0.3% of itself and up to 20%, where it's over 0.001%. HSE06's k-mesh is twice as coarse as the others', and neither it nor the phonons' meshes were tested.", "lab_check": "Our Hall coefficients missed their lab check, which was fixed beforehand for equal paths. In 15 nonmagnetic compounds at room temperature, two of them silicides and none an aluminide, the main method's differed from the measured ones by a median 59%, with one sign wrong, and 5 of 14 elements' signs were wrong too. For equal times the compounds' differed by 57%, with no sign wrong. With the phonons' own scattering they differed by 39%, with no sign wrong, in the 14 that gave a value. Most of the measurements are of films or were read off figures, and three doubtful ones were left out. Other studies of three of our worst misses, which we looked for only afterwards, differ from those used by up to tenfold and lie nearer to ours, so these figures may overstate our errors up to twofold.", "doubts": ["Some of these results are doubtful; see the notes after them."], "with_the_phonons'_scattering": "Its phonons weren't calculated, so its stability is unchecked too.", "Hall_coefficient_at_295_K_for_assumed_scattering_1e-10_m3_C": {"r²SCAN": {"equal_mean_free_paths": {"field along a": -9.11, "field along b": -1.08, "field along c": 12.6, "mean": 0.786}, "equal_relaxation_times": {"field along a": -1.12, "field along b": -4.42, "field along c": 16.1, "mean": 3.51}}, "PBEsol": {"equal_mean_free_paths": {"field along a": -8.51, "field along b": 0.976, "field along c": 10.6, "mean": 1.02}, "equal_relaxation_times": {"field along a": -1.22, "field along b": -1.55, "field along c": 13.6, "mean": 3.59}}, "LAK": {"equal_mean_free_paths": {"field along a": -8.59, "field along b": 0.208, "field along c": 12.4, "mean": 1.33}, "equal_relaxation_times": {"field along a": -0.578, "field along b": -4.0, "field along c": 15.0, "mean": 3.46}}, "HSE06": {"equal_mean_free_paths": {"field along b": -4.35, "field along c": 15.3, "mean": -1.39}, "equal_relaxation_times": {"field along b": -9.3, "field along c": 16.3, "mean": 0.396}}, "r²SCAN with spin–orbit coupling": {"equal_mean_free_paths": {"field along a": -9.48, "field along b": -1.24, "field along c": 11.6, "mean": 0.291}, "equal_relaxation_times": {"field along a": -1.06, "field along b": -6.32, "field along c": 14.9, "mean": 2.5}}}, "its_mean_for_equal_paths": {"sign": "The methods disagree on its sign.", "range_across_methods_1e-10_m3_C": 2.72, "as_percent_of_their_mean_size": 280.0, "equal_times_give_the_opposite_sign_in": ["HSE06"]}, "from_that_mean": {"LAK": {"sign": "as of holes", "Hall_density_1e22_per_cm3": 4.7, "Hall_density_per_atom": 0.71, "Hall_mobility_for_each_nm_of_path_cm2_V_s": 0.344}}, "by_band_in_r²SCAN_for_equal_paths": {"about": "The bands near the Fermi level, upwards in energy, but for those with next to no part. Two that a screw axis sticks together on a face of the zone count as one.", "bands": [{"percent_of_the_conductivity": 53.1, "part_of_the_mean_Hall_coefficient_1e-10_m3_C": 12.5}, {"percent_of_the_conductivity": 46.9, "part_of_the_mean_Hall_coefficient_1e-10_m3_C": -11.7}]}, "magnetoresistance": {"about": "The rise of the resistivity in a field, in % and to no finer than 0.001, for equal paths. It depends only on the field times the path. A mean is over fields and currents along x, y and z. These values have no lab check.", "transverse_mean": {"r²SCAN": {"100 T nm": 3.1, "1000 T nm": 73.0}, "PBEsol": {"100 T nm": 3.0, "1000 T nm": 70.0}, "LAK": {"100 T nm": 3.1, "1000 T nm": 74.0}, "HSE06": {"100 T nm": 3.1, "1000 T nm": 82.0}, "r²SCAN with spin–orbit coupling": {"100 T nm": 3.5, "1000 T nm": 81.0}}, "longitudinal_mean": {"r²SCAN": {"100 T nm": 1.3, "1000 T nm": 22.0}, "PBEsol": {"100 T nm": 1.3, "1000 T nm": 21.0}, "LAK": {"100 T nm": 1.3, "1000 T nm": 22.0}, "HSE06": {"100 T nm": 1.3, "1000 T nm": 23.0}, "r²SCAN with spin–orbit coupling": {"100 T nm": 1.3, "1000 T nm": 19.0}}, "in_r²SCAN_at_100_T_nm": {"field along x": {"current along x": 0.57, "current along y": 4.1, "current along z": 2.8}, "field along y": {"current along x": 0.84, "current along y": 0.82, "current along z": 1.6}, "field along z": {"current along x": 2.5, "current along y": 6.8, "current along z": 2.6}}}, "Fermi_surface": {"r²SCAN": {"rho_lambda_1e-16_ohm_m2": {"along a": 40.0, "along b": 22.4, "along c": 123.0, "mean": 38.6}, "mean_speed_1e5_m_s": 5.06, "ballistic_conductance_1e15_S_m2": {"(001)": 0.0936, "(100)": 0.184, "(010)": 0.269, "(110)": 0.255, "(101)": 0.165, "(011)": 0.25, "(111)": 0.242}}, "PBEsol": {"rho_lambda_1e-16_ohm_m2": {"along a": 38.2, "along b": 22.1, "along c": 126.0, "mean": 37.8}, "mean_speed_1e5_m_s": 4.8, "ballistic_conductance_1e15_S_m2": {"(001)": 0.0935, "(100)": 0.192, "(010)": 0.274, "(110)": 0.261, "(101)": 0.17, "(011)": 0.254, "(111)": 0.247}}, "LAK": {"rho_lambda_1e-16_ohm_m2": {"along a": 40.5, "along b": 22.3, "along c": 125.0, "mean": 38.6}, "mean_speed_1e5_m_s": 5.24, "ballistic_conductance_1e15_S_m2": {"(001)": 0.0924, "(100)": 0.182, "(010)": 0.27, "(110)": 0.256, "(101)": 0.163, "(011)": 0.251, "(111)": 0.243}}, "HSE06": {"rho_lambda_1e-16_ohm_m2": {"along a": 44.0, "along b": 22.8, "along c": 136.0, "mean": 40.6}, "mean_speed_1e5_m_s": 5.78, "ballistic_conductance_1e15_S_m2": {"(001)": 0.0855, "(100)": 0.169, "(010)": 0.262, "(110)": 0.246, "(101)": 0.152, "(011)": 0.243, "(111)": 0.233}}, "r²SCAN with spin–orbit coupling": {"rho_lambda_1e-16_ohm_m2": {"along a": 40.1, "along b": 23.2, "along c": 130.0, "mean": 39.7}, "mean_speed_1e5_m_s": 4.91, "ballistic_conductance_1e15_S_m2": {"(001)": 0.0877, "(100)": 0.182, "(010)": 0.26, "(110)": 0.248, "(101)": 0.162, "(011)": 0.242, "(111)": 0.235}}}, "at_0_K": {"Hall_coefficient_1e-10_m3_C": {"r²SCAN": {"equal_mean_free_paths": {"field along a": -8.25, "field along b": 2.14, "field along c": 14.3, "mean": 2.72}, "equal_relaxation_times": {"field along a": -0.833, "field along b": -3.24, "field along c": 16.6, "mean": 4.18}}, "HSE06": {"equal_mean_free_paths": {"field along b": -2.41, "field along c": 15.8, "mean": 0.265}, "equal_relaxation_times": {"field along b": -8.98, "field along c": 16.4, "mean": 1.27}}}, "largest_change_of_a_component_with_finer_meshes_and_sheets_in_r²SCAN": {"equal_mean_free_paths": {"1e-10_m3_C": 1.1, "percent_of_the_largest_component": 7.7}, "equal_relaxation_times": {"1e-10_m3_C": 0.88, "percent_of_the_largest_component": 5.3}}}, "copper_calculated_likewise": {"Hall_coefficient_at_295_K_1e-10_m3_C": {"with_the_phonons'_scattering": {"r²SCAN": -0.399, "PBEsol": -0.389, "RPBE": -0.477}, "equal_mean_free_paths": {"r²SCAN": -0.357, "PBEsol": -0.358, "LAK": -0.35, "HSE06": -0.375}, "equal_relaxation_times": {"r²SCAN": -0.452, "PBEsol": -0.453, "LAK": -0.444, "HSE06": -0.472}}, "transverse_magnetoresistance_at_100_T_nm_percent": {"r²SCAN": 0.027, "PBEsol": 0.027, "LAK": 0.027, "HSE06": 0.028}}, "structure_in_r²SCAN": {"conventional_cell": {"lengths_A": [6.3095, 4.0231, 9.5217], "angles_deg": [90.0, 90.0, 90.0]}, "primitive_vectors_A": [[6.3095, 0.0, 0.0], [0.0, 4.0231, 0.0], [0.0, 0.0, 9.5217]], "fractional_sites": [["Sc", 0.2393, 0.25, 0.3181], ["Sc", 0.2607, 0.75, 0.8181], ["Sc", 0.7607, 0.75, 0.6819], ["Sc", 0.7393, 0.25, 0.1819], ["Rh", 0.0837, 0.25, 0.5992], ["Rh", 0.4163, 0.75, 0.0992], ["Rh", 0.9163, 0.75, 0.4008], ["Rh", 0.5837, 0.25, 0.9008], ["Si", 0.2325, 0.25, 0.0285], ["Si", 0.2675, 0.75, 0.5285], ["Si", 0.7675, 0.75, 0.9715], ["Si", 0.7325, 0.25, 0.4715], ["Si", 0.4555, 0.25, 0.658], ["Si", 0.0445, 0.75, 0.158], ["Si", 0.5445, 0.75, 0.342], ["Si", 0.9555, 0.25, 0.842]]}, "notes_on_the_results": {"doubts": ["At 0 K, finer settings move r²SCAN's Hall tensor for equal paths and times by over 5% of its largest component.", "In r²SCAN its bands' parts of the mean Hall coefficient for equal paths nearly cancel, so unequal scattering could change even its sign.", "In r²SCAN its ρλ differs 5.5-fold between directions, so a polycrystal's Hall coefficient can lie far from this mean."]}, "run_times": ["r²SCAN relaxation of the crystal, with a search for lower electronic states, in our DFT code (16 atoms): 276 s on 32 vCPUs (Intel Xeon).", "r²SCAN Fermi sheets at 295 K, with their orbits in a magnetic field, in our DFT code (16 atoms): 665 s on 16 vCPUs (AMD EPYC 9755).", "r²SCAN Fermi sheets at 0 K, with their orbits in a magnetic field, in our DFT code, 2 runs (16 atoms): 55 to 84 s each on 16 vCPUs (AMD EPYC, Intel Xeon).", "PBEsol Fermi sheets at 295 K, with their orbits in a magnetic field, in our DFT code (16 atoms): 740 s on 16 vCPUs (Intel Xeon).", "LAK Fermi sheets at 295 K, with their orbits in a magnetic field, in our DFT code (16 atoms): 723 s on 16 vCPUs (Intel Xeon).", "HSE06 Fermi sheets at 295 K, with their orbits in a magnetic field, in our DFT code, in which at least one calculation stopped for want of memory: 250 s on 16 vCPUs (AMD EPYC).", "HSE06 Fermi sheets at 295 K, with their orbits in a magnetic field, in our DFT code (16 atoms): 250 s on 16 vCPUs (Intel Xeon).", "HSE06 Fermi sheets at 0 K, with their orbits in a magnetic field, in our DFT code (16 atoms): 524 s on 16 vCPUs (Intel Xeon).", "r²SCAN with spin–orbit coupling Fermi sheets at 295 K, with their orbits in a magnetic field, in our DFT code, in which at least one calculation stopped for want of memory: 696 s on 16 vCPUs (Intel Xeon).", "r²SCAN with spin–orbit coupling Fermi sheets at 295 K, with their orbits in a magnetic field, in our DFT code (16 atoms): 171 s on 16 vCPUs (AMD EPYC 9755).", "HSE06 Fermi sheets at 295 K, for the sum over their triangles, in our DFT code (16 atoms): 795 s on 16 vCPUs (Intel Xeon).", "r²SCAN with spin–orbit coupling Fermi sheets at 295 K, for the sum over their triangles, in our DFT code (16 atoms): 1,156 s on 16 vCPUs (AMD EPYC 9755)."]}